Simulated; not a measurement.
{"formula": "KAgSe", "space_group": "P4/nmm", "property": "effective masses", "method": {"name": "r²SCAN+rVV10 without spin–orbit coupling or phonons, as the bare bands' conductivity masses, averaged over each edge's carriers at 300 K", "program": "The DFT code and BoltzTraP2 26.3.1", "known_error": "In our tests against HSE06 with spin–orbit coupling, r²SCAN's mean masses were 8% off for the electrons of 12 semiconductors and 13% off for the holes of nine, which were mostly too light."}, "notes": ["A carrier's mass is the harmonic mean over directions.", "The distance to the next band is the least at one k-point, among the states within 0.1 eV of the edge.", "Spin–orbit coupling splits a degenerate valence top, and can make the holes' density-of-states mass lighter.", "Values are capped at 50 mₑ. A heavier mass is only rough, and the interpolation's noise can make it far too light.", "The remaining notes are on the crystal's structure and ground state.", "A real form can lie above another if it is made at high pressure or temperature. DFT can also misrank two forms, as r²SCAN puts rutile above anatase, and hcp Co above bcc.", "r²SCAN+rVV10 puts Cu's and Ag's filled d levels too high, so such a compound's gap is typically 0.6 to 1.1 eV too narrow, and can close."], "caution": "The crystal's structure or ground state is in some doubt; see the notes after the results.", "values": {"electron_mass_mₑ": 0.2, "electron_masses_by_direction_mₑ": {"in the ab plane": 0.19, "along c": 0.22}, "electron_density_of_states_mass_mₑ": 0.19, "effective_density_of_conduction_states_at_300_K_per_cm3": 2.1e+18, "conduction_bottom_at": "Γ", "distance_to_the_next_conduction_band_eV": 2.06, "hole_mass_mₑ": 0.89, "hole_masses_by_direction_mₑ": {"in the ab plane": 0.6, "along c": "over 50"}, "hole_density_of_states_mass_mₑ": 3.3, "effective_density_of_valence_states_at_300_K_per_cm3": 1.5e+20, "valence_top_at": "Γ", "distance_to_the_next_valence_band_eV": 0.0}, "structure": {"origin_choice": 2, "cell": {"a": 4.463, "c": 7.643}, "sites": [["K", "2c", 0.25, 0.25, 0.34], ["Ag", "2a", 0.75, 0.25, 0], ["Se", "2c", 0.25, 0.25, 0.7808]], "relaxed_in": "r²SCAN+rVV10", "starting_structure": "a measured one from the Crystallography Open Database"}, "ground_state": {"method": "r²SCAN+rVV10", "program": "dft", "energy_above_hull_meV_per_atom": 8, "magnetic_order": "none"}, "notes_on_the_results": {"notes": ["Holes, whose edge lies at Γ: 0.60 mₑ in the ab plane and 52 along c, with a harmonic mean of 0.89. Their density-of-states mass, with all bands and valleys, is 3.25 mₑ. Two bands meet at the edge.", "The remaining notes are on the crystal's structure and ground state.", "The crystal lies 8 meV per atom above another structure of this formula, one built by analogy with a form of KCuSe, in space group P6_3/mmc."]}, "run_times": {"this_property": ["r²SCAN+rVV10 single point with band energies, 3 runs (6 atoms, 150 k-points): from 11 s (bands at 1 k-point) to 16 s (bands at 121 k-points) on 4 vCPUs (AMD EPYC), summing to 39 s.", "r²SCAN+rVV10 single point with band energies, 4 runs (6 atoms, 150 k-points): from 6 s (bands at 253 k-points) to 10 s (bands at 320 k-points) on 16 vCPUs (AMD EPYC), summing to 33 s.", "BoltzTraP2, band interpolation and Boltzmann transport (6 atoms, 3 bands, 646 irreducible k-points): 27 s on 4 vCPUs (AMD EPYC).", "Together these used 13 vCPU-minutes."]}}